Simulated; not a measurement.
{"formula": "Sr2MgTaO6", "space_group": "Fm-3m", "property": "magnetic ordering temperature, exchange couplings and magnons", "method": {"name": "r²SCAN linear response, with a classical Monte Carlo", "program": "The DFT code and UppASD 6.0.2"}, "notes": ["These values belong to the calculated collinear order, which may well not be the real one, and another order would have others.", "The spins are turned slightly, with all the electrons free to relax, and the energy is mapped on E = −Σ J e·e over pairs of unit vectors, so a positive J favours parallel spins.", "The Curie–Weiss temperature is much rougher than an ordering temperature, and can have the wrong sign where couplings compete.", "A coupling's neighbours are the number of such pairs that an atom of its first site has, on average.", "The values leave out spin–orbit coupling.", "The remaining notes are on the crystal's structure and ground state.", "r²SCAN can give a metal moments that are too large, or that the real one lacks, and can choose the wrong order."], "caution": "Some of these results are doubtful; see the notes after them.", "values": {"curie_temperature_K": 119, "mean_field_temperature_K": 179, "curie_weiss_temperature_K": 179, "model_keeps_the_order": true, "magnon_bandwidth_meV": 902, "mean_spins_with_what_they_induce_μB": {"O": 0.17}, "chief_couplings": [{"pair": "O–O", "distance_Å": 2.79, "neighbours": 4, "J_meV": 5.63}, {"pair": "O–O", "distance_Å": 2.87, "neighbours": 4, "J_meV": 3.76}, {"pair": "O–O", "distance_Å": 3.94, "neighbours": 1, "J_meV": 5.63}, {"pair": "O–O", "distance_Å": 4.0, "neighbours": 4, "J_meV": 2.14}, {"pair": "O–O", "distance_Å": 4.06, "neighbours": 1, "J_meV": 1.07}, {"pair": "O–O", "distance_Å": 4.9, "neighbours": 16, "J_meV": -1.19}, {"pair": "O–O", "distance_Å": 5.66, "neighbours": 8, "J_meV": 1.76}, {"pair": "O–O", "distance_Å": 5.66, "neighbours": 4, "J_meV": 0.33}]}, "structure": {"cell": {"a": 8.006}, "sites": [["Sr", "8c", 0.25, 0.25, 0.25], ["Mg", "4a", 0, 0, 0], ["Ta", "4b", 0.5, 0.5, 0.5], ["O", "24e", 0.2538, 0, 0]], "relaxed_in": "r²SCAN", "starting_structure": "a calculated one from the Alexandria database"}, "ground_state": {"method": "r²SCAN", "program": "dft", "energy_above_hull_meV_per_atom": 87, "magnetic_order": "ferromagnetic"}, "notes_on_the_results": {"notes": ["No d or f shell in it has a moment of over 0.25 μB, so the model takes the atoms with the largest moments for its spins. Such moments needn't act as rigid spins, so its temperatures may be far off.", "An oxide or a halide without a gap is often a false metal, whose couplings can be far from the real crystal's.", "In this calculation it is a metal.", "All of one atom's couplings add up to: O +46.2 meV. The model fades them out between 12 and 24 Å, and each sum is of the faded ones, though the chief couplings are given whole.", "In the model this order is stable against every small turn, so no spiral, canting or other order lies lower.", "Moments this small change their size as they turn, which the model leaves out, so the temperatures may be wrong by a factor of two or more. Couplings that oppose this order cancel 43% of those that favour it. The Monte Carlo's figure is sensitive to errors in that share.", "The magnons are from linear spin-wave theory without anisotropy, and the stiffness D of ħω = Dq² is 406 meV Å². That is an exchange stiffness A of 1.3 pJ/m. But the long waves depend too much on distant couplings for that to be given as a value. The higher magnons would be broadened by the electrons' spin flips. The model holds these small moments at a fixed size, so its magnons may be far off.", "The response is on a k-mesh of 729 points, with a smearing of 0.1 eV.", "A metal's distant couplings converge slowly. In our test on 142 metals of up to 16 atoms, by the force theorem, a k-mesh 1.5 times as fine, with the couplings faded out by 36 Å, changed the mean-field temperature by a median 1%. It changed those stiffnesses and magnon speeds that we would give as values by a median 3%, and one in ten by over 14%, and it reversed the order's stability against small turns in 9 of the metals.", "The remaining notes are on the crystal's structure and ground state.", "The crystal's carriers and moments are those of holes in its anions' p bands. A functional without exact exchange spreads such holes too far, and so can a hybrid on the same symmetric structure. A real crystal would probably trap them, on single anions or in bonds between two, and not be a magnetic metal."]}, "run_times": {"this_property": ["r²SCAN single point (10 atoms, 5×5×5 k-mesh, spin-polarised, light settings): 9 s on 4 vCPUs (Intel Xeon).", "r²SCAN single point with exchange couplings (10 atoms, 9×9×9 k-mesh, spin-polarised): 12 min on 4 vCPUs (Intel Xeon).", "UppASD, classical Heisenberg Monte Carlo temperature scan with the model's ground state and spin waves (6 spins and 8,010 couplings per cell, supercells of some thousands of spins): 6.8 min on 4 vCPUs (Intel Xeon).", "Together these used 74 vCPU-minutes."]}}